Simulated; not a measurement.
{"formula": "Bi2Sn2Te5", "space_group": "P-3m1", "property": "electric field gradients and quadrupole couplings", "method": {"name": "r²SCAN+rVV10", "program": "dft", "known_error": "In our tests on 74 crystals, 83 quadrupole couplings of various elements lay typically 10% from the measured ones, and within 25% four times in five, though small ones can be far off."}, "notes": ["The gradients are for atoms at rest. Vzz is the tensor's principal value of largest size. A coupling is the size of eQVzz/h, for the isotope's tabulated quadrupole moment Q (Stone, IAEA, INDC(NDS)-0833, 2021, and for Bi arXiv:2503.19488). A site's number counts its element's sites in the structure's order. The gradients are calculated with harder PAW data than usual, which can change the gradients at elements other than Bi by about a tenth.", "Spin–orbit coupling is left out, which can move the gradients at and beside Bi, Sn and Te. In our tests it moved some heavy elements' by next to nothing, and Bi's in Bi₂Se₃ by over half.", "The remaining notes are on the crystal's structure and ground state.", "Without spin–orbit coupling, the gap in r²SCAN+rVV10 of a compound of Pb, Bi or Po can be far wider than the real one, as it is in PbTe and Bi₂Te₃.", "With spin–orbit coupling a gap in r²SCAN+rVV10 is usually too narrow, so it needn't be nearer the real one than the gap without."], "values": {"sites": {"Bi": {"Vzz_1e21_V_per_m2": 0.56, "asymmetry": 0.0, "Vzz_axis": "along c", "isotope": "209Bi", "quadrupole_coupling_size_MHz": 5.73, "highest_NQR_line_MHz": 0.955}, "Sn": {"Vzz_1e21_V_per_m2": 0.32, "asymmetry": 0.0}, "Te1": {"Vzz_1e21_V_per_m2": 2.84, "asymmetry": 0.0}, "Te2": {"Vzz_1e21_V_per_m2": -6.05, "asymmetry": 0.0}, "Te3": {"Vzz_1e21_V_per_m2": 5.92, "asymmetry": 0.0}}}, "structure": {"cell": {"a": 4.43, "c": 17.761}, "sites": [["Bi", "2c", 0, 0, 0.323], ["Sn", "2d", "1/3", "2/3", 0.1048], ["Te", "1a", 0, 0, 0], ["Te", "2d", "1/3", "2/3", 0.4179], ["Te", "2d", "1/3", "2/3", 0.7923]], "relaxed_in": "r²SCAN+rVV10", "starting_structure": "a calculated one from the Open Quantum Materials Database"}, "ground_state": {"method": "r²SCAN+rVV10", "program": "dft", "energy_above_hull_meV_per_atom": 3, "magnetic_order": "none"}, "notes_on_the_results": {"notes": ["By Löwdin's projections, Bi's p orbital along the axis of Vzz holds 0.87 electrons, and the two across it 0.88 each on average. These counts move charge from anions to cations, so they compare only between sites with like neighbours, and to about 0.03 electron. In our tests an imbalance of under 0.2 electron followed the gradient poorly."]}, "run_times": {"this_property": ["r²SCAN+rVV10 single point with electric field gradients (9 atoms, 225 k-points, 800 eV cutoff): 58 s on 4 vCPUs (AMD EPYC).", "r²SCAN+rVV10 single point (9 atoms, 225 k-points): 25 s on 4 vCPUs (AMD EPYC).", "Together these used 5.5 vCPU-minutes."]}}